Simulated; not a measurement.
{"formula": "BaMnV2O8", "space_group": "C2/m", "property": "electronic permittivity and Born charges", "method": {"name": "HSE06 perturbation theory, with the ions held, on the structure from r²SCAN+U (U = 1.7 eV on Mn and 1 eV on V), in its magnetic order", "program": "dft", "known_error": "In our tests of HSE06 on 15 magnetic insulators, beside four in which it gave no value or didn't finish, the electronic permittivity was typically 6% from the measured one, and no crystal's mean error was much over 10%, except in two compounds of Eu, whose values were 20 and 51% too high."}, "notes": ["The indices and the reflectance, at normal incidence, hold well below the gap and above the vibrations, and the polarisability is by Clausius and Mossotti's relation. A single permittivity is a mean over directions, and the single index and the reflectance follow from the mean electronic permittivity. The principal indices are listed lowest first, and the birefringence is their spread.", "Tensors have x along a and y in the plane of a and b, and a Born tensor is that of the atom at its site's listed position, with a row for each direction of the field. An element's sites are numbered in the structure's order.", "The structure's stability wasn't tested in HSE06.", "The remaining notes are on the crystal's structure and ground state.", "In our tests on oxides, the gap in r²SCAN with a U missed measured ones by 0.5 eV on average, and was about as often too wide as too narrow.", "r²SCAN+U can choose the wrong magnetic order, or give one to a crystal that really has none."], "caution": "The crystal's structure or ground state is in some doubt; see the notes after the results.", "values": {"electronic_permittivity": 4.23, "refractive_index": 2.06, "principal_refractive_indices": [1.954, 2.064, 2.145], "birefringence": 0.191, "reflectance_below_the_gap": 0.119, "electronic_polarisability_Å3_per_formula_unit": 21.6, "electronic_permittivity_tensor": [[4.26, 0, 0.01], [0, 4.6, 0], [0.01, 0, 3.82]], "born_charges_e": [{"site": "Ba", "mean": 2.88, "tensor": [[2.36, 0, 0.25], [0, 2.48, 0], [-0.39, 0, 3.79]]}, {"site": "Mn", "mean": 5.51, "tensor": [[6.18, 0, -1.75], [0, 6.48, 0], [0.99, 0, 3.88]]}, {"site": "V", "mean": 4.57, "tensor": [[4.59, 0, 1.07], [0, 5.35, 0], [-0.42, 0, 3.76]]}, {"site": "O1", "mean": -2.14, "tensor": [[-4.29, 0, -2.04], [0, -0.69, 0], [-1.56, 0, -1.46]]}, {"site": "O2", "mean": -1.75, "tensor": [[-1.22, 0, 0.47], [0, -0.97, 0], [1.01, 0, -3.06]]}, {"site": "O3", "mean": -2.43, "tensor": [[-1.67, -1.7, 0.63], [-1.68, -4.09, 1.06], [0.34, 0.82, -1.54]]}]}, "structure": {"cell": {"a": 8.49, "b": 5.486, "c": 7.532, "beta": 94.38}, "sites": [["Ba", "2a", 0, 0, 0], ["Mn", "2c", 0, 0, 0.5], ["V", "4i", 0.3724, 0, 0.6981], ["O", "4i", 0.2191, 0, 0.5411], ["O", "4i", 0.3159, 0, 0.9039], ["O", "8j", 0.0125, 0.2382, 0.3203]], "relaxed_in": "r²SCAN+U (U = 1.7 eV on Mn and 1 eV on V)", "starting_structure": "a calculated one, made by putting other elements into a structure from the Materials Project or the Crystallography Open Database and relaxing it with the learned potential PET-OMat"}, "ground_state": {"method": "r²SCAN+U", "program": "dft", "energy_above_hull_meV_per_atom": 0, "magnetic_order": "ferromagnetic", "kind_of_order_is_decided_in_this_method": false}, "notes_on_the_results": {"notes": ["The remaining notes are on the crystal's structure and ground state.", "The magnetic order is undecided, since the lowest states are too close to rank with confidence.", "The gap depends on the order: in r²SCAN+U and on the same k-points, another state, with opposed spins and no net moment, has a gap that is 0.08 eV wider."]}, "run_times": {"this_property": ["HSE06 single point (12 atoms, 30 k-points, spin-polarised): 19 s on 16 vCPUs (Intel Xeon).", "HSE06 DFPT permittivity and Born charges with their ground state (12 atoms, 30 k-points, further k-points of its own for the field's response, spin-polarised): 3.6 min on 16 vCPUs (AMD EPYC).", "Together these used 62 vCPU-minutes."]}}